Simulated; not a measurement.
{"formula": "C4H6S3", "space_group": "P2_1/c", "property": "band gap", "method": {"name": "HSE06, without phonons or spin–orbit coupling, but for the values that name the coupling", "program": "dft", "known_error": ""}, "notes": ["HSE06's band edges were sought on its k-mesh, at points where the ground state's bands lie at or near their edges, and where its own levels pointed to a narrower gap. So a place that symmetry doesn't fix is usually taken from those bands, and is only rough.", "Coordinates of k are in the reciprocal axes of the conventional cell."], "structure": {"cell": {"a": 5.894, "b": 10.232, "c": 11.877, "beta": 120.34}, "sites": [["C", "4e", 0.0033, 0.0209, 0.2988], ["C", "4e", 0.1672, 0.0632, 0.24], ["C", "4e", 0.2102, 0.545, 0.6662], ["C", "4e", 0.3665, 0.6937, 0.8975], ["H", "4e", 0.0326, 0.6024, 0.1529], ["H", "4e", 0.0248, 0.5885, 0.5921], ["H", "4e", 0.0611, 0.1418, 0.1705], ["H", "4e", 0.1865, 0.0185, 0.7754], ["H", "4e", 0.314, 0.5086, 0.6181], ["H", "4e", 0.3543, 0.1041, 0.315], ["S", "4e", 0.1609, 0.6007, 0.9281], ["S", "4e", 0.4202, 0.6766, 0.769], ["S", "4e", 0.4673, 0.1869, -0.0034]], "relaxed_in": "r²SCAN+rVV10", "starting_structure": "a measured one from the Crystallography Open Database"}, "values": {"band_gap_eV": 3.33, "gap_type": "indirect", "valence_top_at": "Γ", "conduction_bottom_at": "zone-boundary point k = (0.5, 0, −1)", "least_direct_gap_eV": 3.38, "least_direct_gap_at": "near k = (0.49, 0.03, −0.04)", "band_gap_with_spin_orbit_eV": 3.33}, "ground_state": {"method": "r²SCAN+rVV10", "program": "dft", "energy_above_hull_meV_per_atom": 113, "band_gap_eV": 2.56, "magnetic_order": "none"}, "notes_on_the_results": {"notes": ["Spin–orbit coupling doesn't change the gap in r²SCAN on this structure, and so is taken not to change HSE06's."]}, "run_times": {"this_property": ["HSE06 single point with band energies (52 atoms, 16 k-points, bands at 7 k-points): 26 s on 32 vCPUs (Intel Xeon).", "r²SCAN single point, 2 runs (52 atoms): 7 s (16 k-points) and 11 s (72 k-points) on 16 vCPUs.", "r²SCAN single point with band energies, 2 runs (52 atoms, 16 k-points): 12 s (bands at 54 k-points) and 21 s (bands at 70 k-points) on 16 vCPUs (AMD EPYC).", "r²SCAN+SOC single point with band energies (52 atoms, 16 k-points, with a search for the band edges over many further k-points): 23 s on 16 vCPUs (AMD EPYC).", "Together these used 34 vCPU-minutes.", "Of these, the runs added for a study of the band edges with spin–orbit coupling (methods run: r²SCAN, r²SCAN+SOC) used 20 vCPU-minutes.", "A calculation may also rest on runs that weren't added for it."]}}